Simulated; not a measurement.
{"series": "SiCl2F2*, on the clean faces of conductors", "what_changes": "the face", "about": "These values are gathered from the members' own records, and the series may have further members that aren't given here. A pair of members is compared in the methods that have both. The methods disagree on it if two put it in opposite orders, each by more than any stated margin, and it's otherwise too close to tell if one is within that margin. Signs are counted likewise. A percentage is null where the mean size is within the margin. Agreement between methods doesn't show that they're right.", "quantities": [{"quantity": "the energy of SiCl2F2(g) → SiCl2F2*, in eV", "methods_and_checks": ["Plane-wave PAW DFT. rev-vdW-DF2 made the structures and vibrations, from starts that learned potentials proposed, and r²SCAN+rVV10, optB88-vdW and RPBE are single points on those structures. optB88-vdW is close kin to rev-vdW-DF2, so their agreement shows little, and RPBE has no dispersion, so it binds large fragments too weakly. A star marks what is adsorbed. Each fragment is alone in its cell on a clean face, where a film that grows is crowded and rough. Energies are electronic, with no zero-point energy unless they say so. Against 9 binding energies of H, O and small molecules on Ru, Rh and Ir, derived from measurements, the mean absolute error was 0.33 eV (29% of the mean size) in rev-vdW-DF2, 0.49 (43%) in r²SCAN+rVV10, 0.33 (29%) in optB88-vdW and 0.29 (25%) in RPBE. In rev-vdW-DF2, all of them were too strong. RPBE's error is mostly that of NH₃ and two alkanes, which it binds too weakly or not at all. In rev-vdW-DF2, 7 differences between them of over 0.2 eV (0.61 on average) were 25% off, and 100% had the right sign. So rev-vdW-DF2 missed our pass mark (0.2 eV and 25%, with differences under 50% off and 85% right in sign). Trends between faces are barely tested. No measured case had a halogen, a precursor or a large ligand, or was on Mo or a compound."], "members": [{"member": "C49-TiSi₂(021)", "rev-vdW-DF2": -0.29, "r²SCAN+rVV10": -0.31, "optB88-vdW": -0.39, "RPBE": 0.14}, {"member": "C54-TiSi₂(111)", "rev-vdW-DF2": -0.31, "r²SCAN+rVV10": -0.33, "optB88-vdW": -0.41, "RPBE": 0.17}, {"member": "C54-TiSi₂(131)", "rev-vdW-DF2": -0.67, "r²SCAN+rVV10": -0.77, "optB88-vdW": -0.78, "RPBE": 0.02}, {"member": "CoSi(100)", "rev-vdW-DF2": -0.51, "r²SCAN+rVV10": -0.63, "optB88-vdW": -0.58, "RPBE": 0.24}, {"member": "CoSi₂(110)", "rev-vdW-DF2": -0.34, "r²SCAN+rVV10": -0.42, "optB88-vdW": -0.44, "RPBE": 0.19}, {"member": "CoSi₂(111)", "rev-vdW-DF2": -0.32, "r²SCAN+rVV10": -0.35, "optB88-vdW": -0.42, "RPBE": 0.17}, {"member": "CsCl-type RuSi(110)", "rev-vdW-DF2": -0.33, "r²SCAN+rVV10": -0.42, "optB88-vdW": -0.42, "RPBE": 0.26}, {"member": "HfSi(210)", "rev-vdW-DF2": -0.55, "r²SCAN+rVV10": -0.61, "optB88-vdW": -0.63, "RPBE": 0.16}, {"member": "IrSi(011)", "rev-vdW-DF2": -0.37, "r²SCAN+rVV10": -0.46, "optB88-vdW": -0.47, "RPBE": 0.23}, {"member": "MnP-type RhSi(011)", "rev-vdW-DF2": -0.37, "r²SCAN+rVV10": -0.45, "optB88-vdW": -0.48, "RPBE": 0.23}, {"member": "Mo₃Si(110)", "rev-vdW-DF2": -0.35, "r²SCAN+rVV10": -0.39, "optB88-vdW": -0.44, "RPBE": 0.21}, {"member": "Mo₅Si₃(110)", "rev-vdW-DF2": -0.34, "r²SCAN+rVV10": -0.37, "optB88-vdW": -0.44, "RPBE": 0.18}, {"member": "NbSi₂(10-12)", "rev-vdW-DF2": -0.33, "r²SCAN+rVV10": -0.34, "optB88-vdW": -0.42, "RPBE": 0.17}, {"member": "NiSi(010)", "rev-vdW-DF2": -0.32, "r²SCAN+rVV10": -0.38, "optB88-vdW": -0.41, "RPBE": 0.22}, {"member": "NiSi(111)", "rev-vdW-DF2": -0.34, "r²SCAN+rVV10": -0.37, "optB88-vdW": -0.44, "RPBE": 0.18}, {"member": "NiSi₂(111)", "rev-vdW-DF2": -0.32, "r²SCAN+rVV10": -0.35, "optB88-vdW": -0.42, "RPBE": 0.17}, {"member": "PtSi(011)", "rev-vdW-DF2": -0.33, "r²SCAN+rVV10": -0.38, "optB88-vdW": -0.44, "RPBE": 0.2}, {"member": "TaSi₂(10-12)", "rev-vdW-DF2": -0.33, "r²SCAN+rVV10": -0.35, "optB88-vdW": -0.43, "RPBE": 0.18}, {"member": "Ti₅Si₃(0001)", "note": "It has no spin in r²SCAN+rVV10, which would make the slab a stronger magnet. Its energy includes rev-vdW-DF2's change with spin less the clean slab's, of -0.01 eV. It had the program's warning on its electronic state: unconfirmed state.", "rev-vdW-DF2": -2.17, "r²SCAN+rVV10": -2.24, "optB88-vdW": -2.19, "RPBE": -0.97}, {"member": "ZrSi₂(021)", "rev-vdW-DF2": -0.3, "r²SCAN+rVV10": -0.33, "optB88-vdW": -0.39, "RPBE": 0.17}, {"member": "tetragonal WSi₂(112)", "rev-vdW-DF2": -0.33, "r²SCAN+rVV10": -0.34, "optB88-vdW": -0.42, "RPBE": 0.18}, {"member": "δ-Ni₂Si(100)", "rev-vdW-DF2": -0.75, "r²SCAN+rVV10": -0.96, "optB88-vdW": -0.78, "RPBE": 0.12}], "agreement": {"margin": 0.05, "all methods but RPBE": {"on_each_member's_sign": {"agree": 22, "disagree": 0}, "on_each_pair's_order": {"agree": 99, "disagree": 0, "too_close_to_tell": 132}}, "all methods": {"on_each_member's_sign": {"agree": 1, "disagree": 20, "too_close_to_tell": 1}, "on_each_pair's_order": {"agree": 56, "disagree": 34, "too_close_to_tell": 141}}, "r²SCAN+rVV10 against rev-vdW-DF2": {"on_each_member's_sign": {"agree": 22, "disagree": 0}, "on_each_pair's_order": {"agree": 101, "disagree": 0, "too_close_to_tell": 130}, "mean_difference": -0.0582, "mean_absolute_difference_as_percent_of_the_mean_size": 12.5, "mean_absolute_difference_in_changes_between_members_as_percent_of_their_mean_size": 18.2}, "optB88-vdW against rev-vdW-DF2": {"on_each_member's_sign": {"agree": 22, "disagree": 0}, "on_each_pair's_order": {"agree": 99, "disagree": 0, "too_close_to_tell": 132}, "mean_difference": -0.0895, "mean_absolute_difference_as_percent_of_the_mean_size": 19.2, "mean_absolute_difference_in_changes_between_members_as_percent_of_their_mean_size": 8.0}, "RPBE against rev-vdW-DF2": {"on_each_member's_sign": {"agree": 1, "disagree": 20, "too_close_to_tell": 1}, "on_each_pair's_order": {"agree": 56, "disagree": 18, "too_close_to_tell": 157}, "mean_difference": 0.595, "mean_absolute_difference_as_percent_of_the_mean_size": 127.5, "mean_absolute_difference_in_changes_between_members_as_percent_of_their_mean_size": 60.4}}}]}